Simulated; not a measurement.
{"formula": "GdPdBi", "space_group": "F-43m", "property": "relaxed structure and ground state", "method": {"name": "r²SCANh", "program": "dft", "in_general": "The crystal is relaxed with density functional theory in a plane-wave PAW code, using r²SCANh, a hybrid of r²SCAN with a tenth of exact exchange, with spin. DFT starts from a learned potential's guess (PET-MAD or PET-OMat) where that lies near the starting structure, and from the starting structure too where the guess goes far. A few collinear magnetic orders are tried wherever a moment survives, and the relaxation keeps the starting symmetry unless such an order lowers it. All this is at 0 K, for perfectly ordered crystals, without zero-point energy, spin–orbit coupling, a Hubbard U or long-range dispersion forces. Here r²SCAN relaxes each crystal first and searches its magnetic orders. r²SCANh then relaxes it again on a coarser k-mesh, and its energy is corrected to the usual mesh by the change that r²SCAN shows between the two. That leaves an error of about 2 meV per atom in an insulator, and up to 20 in a metal. Where both functionals give a crystal no moments and a gap of over 0.15 eV, and r²SCAN shows that the coarser mesh displaces its structure, that is corrected in the same way.", "caveats": ["Spin–orbit coupling, which is left out, may narrow or close this gap. In our tests on 266 insulators with bismuth, pooled over methods from PBE and r²SCAN to hybrids and G₀W₀, it took 0.45 eV off the gap in the median, and up to 1.7."]}, "values": {"volume_Å3_per_atom": 25.28, "density_g_per_cm3": 10.35, "formation_energy_eV_per_atom": -1.092, "band_gap_eV": 0.52, "least_direct_gap_eV": 0.61, "magnetic_order": "antiferromagnetic", "net_spin_moment_μB_per_formula_unit": 0.0, "largest_atomic_spin_moment_μB": 7.09}, "structure": {"cell": {"a": 6.719}, "sites": [["Gd", "4a", 0, 0, 0], ["Pd", "4c", 0.25, 0.25, 0.25], ["Bi", "4b", 0.5, 0.5, 0.5]], "relaxed_in": "r²SCANh", "starting_structure": "a calculated one from the Materials Project", "before_relaxation": {"space_group": "F-43m", "cell": {"a": 6.736}, "sites": [["Gd", "4a", 0, 0, 0], ["Pd", "4c", 0.25, 0.25, 0.25], ["Bi", "4b", 0.5, 0.5, 0.5]]}}, "notes_on_the_results": {"notes": ["Relaxed GdPdBi: space group F-43m, 3 atoms in the primitive cell, 25.28 Å³ per atom, 10.35 g/cm³", "Neighbours: Gd has 4 Pd at 2.91 Å and 6 Bi at 3.36 Å. Pd has 4 Gd at 2.91 Å and 4 Bi at 2.91 Å. Bi has 4 Pd at 2.91 Å and 6 Gd at 3.36 Å.", "Formation energy: −1.092 eV per atom, from ferromagnetic hcp Gd (space group P6_3/mmc), fcc Pd (space group Fm-3m, ferromagnetic in the lowest state that our search found in r²SCANh, unlike the real metal) and rhombohedral Bi (space group R-3m).", "Magnetism: antiferromagnetic, with no net moment. Spins are opposed in half of the Gd–Gd pairs at 4.75 Å and in all at 6.72 Å. The spins form alternating (111) layers, 3.9 Å apart. The moments within atomic spheres, whose radii are about 0.4 of each atom's shortest bond and so grow with it, are Gd ±7.09 μB. r²SCAN searched the magnetic orders from four collinear starts, and its best with opposed spins was then relaxed in r²SCANh, as were parallel spins. In r²SCANh it lies 9.1 meV per Gd below them. In r²SCAN itself, the best order with opposed spins lies 8.5 meV per Gd below parallel spins.", "r²SCAN had relaxed the crystal to 25.39 Å³ per atom.", "Band gap (r²SCANh): 0.52 eV, indirect. The least direct gap is 0.61 eV. That is in the zone of the magnetic cell, which is twice as large as the crystal's primitive cell and folds its bands. Spin–orbit coupling, which is left out, may narrow or close this gap. In our tests on 266 insulators with bismuth, pooled over methods from PBE and r²SCAN to hybrids and G₀W₀, it took 0.45 eV off the gap in the median, and up to 1.7. On this structure r²SCAN's gap is 0.26 eV, and direct."]}, "run_times": {"this_calculation": ["r²SCAN single point, 11 runs (spin-polarised): from 4 s (3 atoms, 5×5×5 k-mesh) to 22 s (12 atoms, 128 k-points, light settings) on 4 vCPUs (AMD EPYC), summing to 92 s.", "r²SCAN single point (6 atoms, 1,372 k-points, spin-polarised): 12 s on 16 vCPUs (AMD EPYC).", "r²SCAN relaxation (3 atoms, 8×8×8 k-mesh, spin-polarised, 4 steps): 8 s on 4 vCPUs (AMD EPYC).", "r²SCAN relaxation (3 atoms, 14×14×14 k-mesh, spin-polarised, 3 steps): 9 s on 16 vCPUs (AMD EPYC).", "r²SCANh single point, 3 runs (spin-polarised): from 9 s (6 atoms, 49 k-points) to 24 s (6 atoms, 64 k-points) on 16 vCPUs, summing to 45 s.", "PBEsol+U single point, 6 runs (spin-polarised): from 3 s to 5 s (both of those: 6 atoms, 25 k-points) on 4 vCPUs (AMD EPYC), summing to 21 s.", "PBEsol+U search for the lowest filling of the orbitals, 3 runs (spin-polarised, light settings): from 2 s (3 atoms, 3×3×3 k-mesh) to 5 s (6 atoms, 25 k-points) on 4 vCPUs (AMD EPYC), summing to 12 s.", "r²SCANh single point, 3 runs (spin-polarised): from 21 s (3 atoms, 128 k-points) to 82 s (6 atoms, 64 k-points) on 16 vCPUs, summing to 2.1 min.", "r²SCANh relaxation, 2 runs (spin-polarised, 3 steps): 26 s (3 atoms, 128 k-points) and 56 s (6 atoms, 64 k-points) on 16 vCPUs (AMD EPYC).", "r²SCAN single point with band energies (6 atoms, 256 k-points, bands at 98 k-points, spin-polarised): 14 s on 16 vCPUs (Intel Xeon).", "r²SCAN single point with band energies, 2 runs (6 atoms, 256 k-points, spin-polarised): 12 s (bands at 3 k-points) and 13 s (bands at 14 k-points) on 4 vCPUs (AMD EPYC).", "r²SCANh single point with band energies, 2 runs (6 atoms, 49 k-points, spin-polarised): 27 s (bands at 1 k-point) and 31 s (bands at 3 k-points) on 16 vCPUs.", "r²SCANh single point with band energies (6 atoms, 49 k-points, bands at 1 k-point, spin-polarised): 79 s on 16 vCPUs (AMD EPYC).", "Together these used 2.1 vCPU-hours."]}}